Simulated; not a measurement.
{"pair": "Kr–Ba", "atomic_numbers": [36, 56], "series": ["Short-range repulsion between Kr and another atom", "Short-range repulsion between Ba and another atom"], "about": "The energy of two neutral atoms as they're pushed together, over that of the separate atoms in the same method. It sets how an ion scatters and slows in plasma etching, sputtering and implantation. Each value is that of the lowest electronic state found with the nuclei at rest. A real collision can be too fast to stay in that state, and can eject electrons, and in a solid the neighbours change the last few eV.", "method": "All-electron calculations in PySCF, spin-unrestricted, with scalar relativity (spin-free X2C), Gaussian nuclei, density fitting and no spin–orbit coupling. The basis is Dyall's uncontracted all-electron triple-zeta one, to which we added even-tempered diffuse functions, and d and f functions in its gaps. It has no counterpoise correction. Of the functionals, r²SCAN is the main one, and only ωB97M-V has a term for dispersion.", "search": "At each distance r²SCAN searched the spins and the numbers of filled σ, π, δ and φ orbitals, in the like double-zeta basis, with real orbitals and the symmetry C2v. It moved one electron at a time, tried the neighbouring distances' configurations and orbitals, and tried opposite spins on the two atoms. The other methods ranked up to twelve of its configurations within 2 eV of its lowest, in that basis. Its own lowest few and each of theirs were then run in the triple-zeta basis, where each method gives its lowest. They all start from r²SCAN's orbitals, so they can miss a state that it puts higher or lacks, as where Hartree–Fock would part the two spins further, or slide into another of the same symmetry. No solution's stability was tested, so one may be a saddle point, and too high. For each free atom, up to eight within 2 eV were run in every method. A d-block atom was also run from every high-spin filling of its s and d orbitals, and of their hybrids. Under about 100 eV, Hartree–Fock then made a like search of its own for the pair, and gives the lower of its two results. MP2 and CCSD(T) weren't run on that search's states.", "correlated_methods": "CCSD(T) is unrestricted MP2 in the triple-zeta basis, plus the difference between CCSD(T) and MP2 in the double-zeta one, without its highest empty orbitals. For the pair it's the lowest over the configurations that are lowest in r²SCAN, ωB97M-V or MP2. A run with an amplitude over 0.6 has broken down, and isn't counted, for the pair or for an atom. CCSD(T) also needs the same Hartree–Fock determinant in both bases. So under 100 eV it isn't given where a jump in the difference between their MP2 correlation energies suggests otherwise, as at about 0.2% of points. MP2 and CCSD(T) correlate the outer 18 of the 92 electrons, and are given only at distances where a gap still lies between those and the rest. In MP2 tests of four heavy pairs that freeze shallow shells, that raised the repulsion by up to 4% at 20 to 110 eV, and by up to 16% at a few eV.", "formulas": "ZBL, Kr–C and Molière aren't calculations of this pair. They're the general screened Coulomb formulas that simulators of sputtering and implantation use, with the last two on Firsov's screening length, as in SDTrimSP's manual (Mutzke et al., report IPP 2019-02).", "numerical_checks": "A sample of 89 pairs was searched again, about twice as widely. Atoms with open d shells are the hardest to search, and there is one such atom in 39 of those pairs, and two in 14. Of the sample's 1845 distances, the second search was over 0.05 eV lower at 5 (at worst by 0.08 eV, for Mg–La at 2.2 Å, or 4% of its energy of 2.11 eV), and the first at 4 (at worst by 0.12 eV, for Br–Zr at 2 Å, or 7.1% of its energy of -1.67 eV). At 24 test geometries of 12 pairs, a much finer grid, exact integrals on the same density, and dropping fewer nearly dependent functions each moved r²SCAN's repulsion by at most 0.004 eV, and at most 0.7%.", "lab_check": "This sort of pair hasn't been checked against measurements, which we have only for pairs of noble gases. Pairs of noble gases missed our check against 26 curves of 14 pairs, which were fitted to the scattering of fast beams between 1954 and 1974, and mostly come from one review (Leonas, Sov. Phys. Usp. 15, 266 (1973)). At the middles of those curves, from 0.4 to 78 eV, r²SCAN's closest approach is off by a mean 5.4% (the mark was 5%, the signed mean is +3.7% and the worst 13%), CCSD(T)'s by 5.4% and the ZBL formula's by 9.7%. In its changes between pairs, of a mean 0.61 Å, r²SCAN is off by 21% (the mark was a third), with the right sign in 219 of the 222 over 0.1 Å.", "free_atoms_in_r²SCAN": {"Kr": {"spin": 0, "highest_filled_level_eV": -9.65}, "Ba": {"spin": 0, "highest_filled_level_eV": -3.21}}, "energies_eV": [{"distance_Å": 0.35, "r²SCAN": 7874.7, "LDA": 7852.2, "PBE0": 7871.0, "ωB97M-V": 7876.7, "Hartree–Fock": 7894.0, "ZBL": 8044.5, "Kr–C": 7546.3, "Molière": 8439.7}, {"distance_Å": 0.4, "r²SCAN": 5396.5, "LDA": 5378.2, "PBE0": 5394.1, "ωB97M-V": 5398.7, "Hartree–Fock": 5414.6, "MP2": 5408.8, "CCSD(T)": 5410.3, "ZBL": 5565.7, "Kr–C": 5194.8, "Molière": 6072.7}, {"distance_Å": 0.45, "r²SCAN": 3835.7, "LDA": 3819.8, "PBE0": 3834.2, "ωB97M-V": 3837.8, "Hartree–Fock": 3854.0, "MP2": 3848.2, "CCSD(T)": 3849.2, "ZBL": 3958.8, "Kr–C": 3670.6, "Molière": 4465.1}, {"distance_Å": 0.5, "r²SCAN": 2831.5, "LDA": 2818.3, "PBE0": 2830.9, "ωB97M-V": 2834.2, "Hartree–Fock": 2849.6, "MP2": 2844.4, "CCSD(T)": 2845.1, "ZBL": 2879.7, "Kr–C": 2650.3, "Molière": 3335.7}, {"distance_Å": 0.6, "r²SCAN": 1649.0, "LDA": 1639.4, "PBE0": 1648.7, "ωB97M-V": 1652.0, "Hartree–Fock": 1663.8, "MP2": 1660.0, "CCSD(T)": 1660.8, "ZBL": 1605.8, "Kr–C": 1455.4, "Molière": 1925.4}, {"distance_Å": 0.7, "r²SCAN": 984.8, "LDA": 976.0, "PBE0": 984.8, "ωB97M-V": 987.0, "Hartree–Fock": 1000.5, "MP2": 993.6, "CCSD(T)": 994.7, "ZBL": 943.8, "Kr–C": 842.7, "Molière": 1146.5}, {"distance_Å": 0.8, "r²SCAN": 600.4, "LDA": 593.8, "PBE0": 600.6, "ωB97M-V": 602.4, "Hartree–Fock": 613.0, "MP2": 607.1, "CCSD(T)": 608.1, "ZBL": 576.8, "Kr–C": 507.1, "Molière": 697.6}, {"distance_Å": 0.9, "r²SCAN": 386.2, "LDA": 381.0, "PBE0": 386.6, "ωB97M-V": 388.0, "Hartree–Fock": 396.9, "MP2": 391.7, "CCSD(T)": 392.6, "ZBL": 363.5, "Kr–C": 314.0, "Molière": 431.4}, {"distance_Å": 1.0, "r²SCAN": 260.9, "LDA": 256.5, "PBE0": 261.3, "ωB97M-V": 262.6, "Hartree–Fock": 270.4, "MP2": 265.7, "CCSD(T)": 266.5, "ZBL": 235.1, "Kr–C": 198.5, "Molière": 270.1}, {"distance_Å": 1.1, "r²SCAN": 182.1, "LDA": 178.2, "PBE0": 182.3, "ωB97M-V": 183.5, "Hartree–Fock": 190.0, "MP2": 186.1, "CCSD(T)": 186.9, "ZBL": 155.4, "Kr–C": 127.5, "Molière": 170.8}, {"distance_Å": 1.2, "r²SCAN": 129.0, "LDA": 125.9, "PBE0": 129.3, "ωB97M-V": 130.7, "Hartree–Fock": 135.8, "MP2": 132.7, "CCSD(T)": 133.3, "ZBL": 104.8, "Kr–C": 82.93, "Molière": 109.0}, {"distance_Å": 1.3, "r²SCAN": 92.15, "LDA": 89.3, "PBE0": 92.32, "ωB97M-V": 93.44, "Hartree–Fock": 97.92, "MP2": 94.92, "CCSD(T)": 95.36, "ZBL": 71.94, "Kr–C": 54.44, "Molière": 69.98}, {"distance_Å": 1.4, "r²SCAN": 66.36, "LDA": 64.01, "PBE0": 66.5, "ωB97M-V": 67.57, "Hartree–Fock": 71.58, "MP2": 68.77, "CCSD(T)": 69.23, "ZBL": 50.21, "Kr–C": 36.01, "Molière": 45.21}, {"distance_Å": 1.5, "r²SCAN": 48.17, "LDA": 46.2, "PBE0": 48.32, "ωB97M-V": 49.37, "Hartree–Fock": 52.7, "MP2": 50.11, "CCSD(T)": 50.51, "ZBL": 35.58, "Kr–C": 23.96, "Molière": 29.36}, {"distance_Å": 1.6, "r²SCAN": 35.0, "LDA": 32.94, "PBE0": 34.91, "ωB97M-V": 35.62, "Hartree–Fock": 38.79, "MP2": 36.09, "CCSD(T)": 36.49, "ZBL": 25.55, "Kr–C": 16.03, "Molière": 19.15}, {"distance_Å": 1.8, "r²SCAN": 18.32, "LDA": 16.8, "PBE0": 18.24, "ωB97M-V": 18.77, "Hartree–Fock": 21.07, "MP2": 19.05, "CCSD(T)": 19.37, "ZBL": 13.66, "Kr–C": 7.266, "Molière": 8.24}, {"distance_Å": 2.0, "r²SCAN": 9.616, "LDA": 8.509, "PBE0": 9.574, "ωB97M-V": 9.949, "Hartree–Fock": 11.58, "MP2": 10.12, "CCSD(T)": 10.36, "ZBL": 7.594, "Kr–C": 3.336, "Molière": 3.59}, {"distance_Å": 2.2, "r²SCAN": 4.995, "LDA": 4.199, "PBE0": 4.99, "ωB97M-V": 5.237, "Hartree–Fock": 6.377, "MP2": 5.351, "CCSD(T)": 5.509, "ZBL": 4.352, "Kr–C": 1.548, "Molière": 1.58}, {"distance_Å": 2.4, "r²SCAN": 2.558, "LDA": 1.997, "PBE0": 2.585, "ωB97M-V": 2.736, "Hartree–Fock": 3.529, "MP2": 2.809, "CCSD(T)": 2.908, "ZBL": 2.553, "Kr–C": 0.724, "Molière": 0.701}, {"distance_Å": 2.6, "r²SCAN": 1.304, "LDA": 0.912, "PBE0": 1.35, "ωB97M-V": 1.433, "Hartree–Fock": 1.993, "MP2": 1.481, "CCSD(T)": 1.539, "ZBL": 1.524, "Kr–C": 0.341, "Molière": 0.313}, {"distance_Å": 2.8, "r²SCAN": 0.678, "LDA": 0.402, "PBE0": 0.731, "ωB97M-V": 0.77, "Hartree–Fock": 1.178, "MP2": 0.804, "CCSD(T)": 0.835, "ZBL": 0.922, "Kr–C": 0.162, "Molière": 0.141}, {"distance_Å": 3.0, "r²SCAN": 0.376, "LDA": 0.171, "PBE0": 0.425, "ωB97M-V": 0.437, "Hartree–Fock": 0.747, "MP2": 0.464, "CCSD(T)": 0.48, "ZBL": 0.563, "Kr–C": 0.077, "Molière": 0.064}, {"distance_Å": 3.25, "r²SCAN": 0.209, "LDA": 0.051, "PBE0": 0.242, "ωB97M-V": 0.238, "Hartree–Fock": 0.474, "MP2": 0.262, "CCSD(T)": 0.269, "ZBL": 0.308, "Kr–C": 0.031, "Molière": 0.024}, {"distance_Å": 3.5, "r²SCAN": 0.138, "LDA": 0.0, "PBE0": 0.151, "ωB97M-V": 0.139, "Hartree–Fock": 0.331, "MP2": 0.162, "CCSD(T)": 0.168, "ZBL": 0.169, "Kr–C": 0.012, "Molière": 0.009}, {"distance_Å": 3.75, "r²SCAN": 0.101, "LDA": -0.027, "PBE0": 0.094, "ωB97M-V": 0.079, "Hartree–Fock": 0.242, "MP2": 0.1, "CCSD(T)": 0.109, "ZBL": 0.094, "Kr–C": 0.005, "Molière": 0.003}, {"distance_Å": 4.0, "r²SCAN": 0.075, "LDA": -0.042, "PBE0": 0.055, "ωB97M-V": 0.038, "Hartree–Fock": 0.177, "MP2": 0.057, "CCSD(T)": 0.067, "ZBL": 0.053, "Kr–C": 0.002, "Molière": 0.001}], "closest_approach": {"about": "The turning point of a head-on collision with that energy in the centre-of-mass frame, by interpolating each method's energies.", "values": [{"energy_eV": 1, "distance_Å": {"r²SCAN": 2.68, "LDA": 2.577, "PBE0": 2.696, "ωB97M-V": 2.714, "Hartree–Fock": 2.868, "MP2": 2.727, "CCSD(T)": 2.739, "ZBL": 2.767, "Kr–C": 2.315, "Molière": 2.312}, "formulas'_errors_in_%_of_r²SCAN's_distance": {"ZBL": 3.3, "Kr–C": -13.6, "Molière": -13.7}, "of_the_methods_but_Hartree–Fock": {"spread_in_%_of_r²SCAN's_distance": 6.1, "against_ZBL": "all stop the atoms closer together"}}, {"energy_eV": 3, "distance_Å": {"r²SCAN": 2.352, "LDA": 2.292, "PBE0": 2.355, "ωB97M-V": 2.372, "Hartree–Fock": 2.456, "MP2": 2.38, "CCSD(T)": 2.39, "ZBL": 2.339, "Kr–C": 2.028, "Molière": 2.044}, "formulas'_errors_in_%_of_r²SCAN's_distance": {"ZBL": -0.6, "Kr–C": -13.8, "Molière": -13.1}, "of_the_methods_but_Hartree–Fock": {"spread_in_%_of_r²SCAN's_distance": 4.2, "against_ZBL": "they disagree on the sign"}}, {"energy_eV": 10, "distance_Å": {"r²SCAN": 1.988, "LDA": 1.953, "PBE0": 1.987, "ωB97M-V": 1.998, "Hartree–Fock": 2.049, "MP2": 2.004, "CCSD(T)": 2.011, "ZBL": 1.905, "Kr–C": 1.719, "Molière": 1.754}, "formulas'_errors_in_%_of_r²SCAN's_distance": {"ZBL": -4.2, "Kr–C": -13.5, "Molière": -11.8}, "of_the_methods_but_Hartree–Fock": {"spread_in_%_of_r²SCAN's_distance": 2.9, "against_ZBL": "all stop the atoms farther apart"}}, {"energy_eV": 30, "distance_Å": {"r²SCAN": 1.648, "LDA": 1.628, "PBE0": 1.646, "ωB97M-V": 1.653, "Hartree–Fock": 1.684, "MP2": 1.657, "CCSD(T)": 1.661, "ZBL": 1.551, "Kr–C": 1.445, "Molière": 1.495}, "formulas'_errors_in_%_of_r²SCAN's_distance": {"ZBL": -5.9, "Kr–C": -12.3, "Molière": -9.3}, "of_the_methods_but_Hartree–Fock": {"spread_in_%_of_r²SCAN's_distance": 2.0, "against_ZBL": "all stop the atoms farther apart"}}, {"energy_eV": 100, "distance_Å": {"r²SCAN": 1.275, "LDA": 1.267, "PBE0": 1.276, "ωB97M-V": 1.28, "Hartree–Fock": 1.293, "MP2": 1.284, "CCSD(T)": 1.286, "ZBL": 1.212, "Kr–C": 1.156, "Molière": 1.219}, "formulas'_errors_in_%_of_r²SCAN's_distance": {"ZBL": -5.0, "Kr–C": -9.4, "Molière": -4.4}, "of_the_methods_but_Hartree–Fock": {"spread_in_%_of_r²SCAN's_distance": 1.5, "against_ZBL": "all stop the atoms farther apart"}}, {"energy_eV": 300, "distance_Å": {"r²SCAN": 0.963, "LDA": 0.959, "PBE0": 0.964, "ωB97M-V": 0.965, "Hartree–Fock": 0.972, "MP2": 0.968, "CCSD(T)": 0.968, "ZBL": 0.943, "Kr–C": 0.91, "Molière": 0.977}, "formulas'_errors_in_%_of_r²SCAN's_distance": {"ZBL": -2.1, "Kr–C": -5.6, "Molière": 1.5}, "of_the_methods_but_Hartree–Fock": {"spread_in_%_of_r²SCAN's_distance": 0.9, "against_ZBL": "all stop the atoms farther apart"}}, {"energy_eV": 1000, "distance_Å": {"r²SCAN": 0.697, "LDA": 0.695, "PBE0": 0.697, "ωB97M-V": 0.697, "Hartree–Fock": 0.7, "MP2": 0.699, "CCSD(T)": 0.699, "ZBL": 0.689, "Kr–C": 0.668, "Molière": 0.727}, "formulas'_errors_in_%_of_r²SCAN's_distance": {"ZBL": -1.2, "Kr–C": -4.2, "Molière": 4.3}, "of_the_methods_but_Hartree–Fock": {"spread_in_%_of_r²SCAN's_distance": 0.5, "against_ZBL": "all stop the atoms farther apart"}}, {"energy_eV": 3000, "distance_Å": {"r²SCAN": 0.4901, "LDA": 0.4894, "PBE0": 0.4901, "ωB97M-V": 0.4903, "Hartree–Fock": 0.4912, "MP2": 0.4909, "CCSD(T)": 0.4909, "ZBL": 0.4934, "Kr–C": 0.4806, "Molière": 0.519}, "formulas'_errors_in_%_of_r²SCAN's_distance": {"ZBL": 0.7, "Kr–C": -1.9, "Molière": 5.8}, "of_the_methods_but_Hartree–Fock": {"spread_in_%_of_r²SCAN's_distance": 0.3, "against_ZBL": "all stop the atoms closer together"}}]}, "momentum_transfer_cross_section": {"about": "The classical scattering integral of 1 − cos θ over the impact area, at that energy in the centre-of-mass frame, by our own quadrature. A calculated curve counts only where it's positive, so the pair's attraction is left out. The nuclear stopping is the energy that the moving atom loses to one at rest, integrated over the impact area, and so is that area times half its loss in a head-on collision. It's for the elements' mean masses, and leaves out electronic stopping.", "values": [{"energy_eV": 100, "area_Å²": {"r²SCAN": 6.03, "LDA": 5.94, "PBE0": 6.03, "ωB97M-V": 6.07, "Hartree–Fock": 6.23, "MP2": 6.11, "CCSD(T)": 6.13, "ZBL": 5.35, "Kr–C": 4.81, "Molière": 5.28}, "formulas'_errors_in_%_of_r²SCAN's_area": {"ZBL": -11.3, "Kr–C": -20.2, "Molière": -12.4}, "nuclear_stopping": {"Kr on Ba": {"energy_in_the_laboratory_eV": 161, "eV_Å²": {"r²SCAN": 457.0, "ZBL": 405.0}}, "Ba on Kr": {"energy_in_the_laboratory_eV": 264, "eV_Å²": {"r²SCAN": 748.0, "ZBL": 664.0}}}}, {"energy_eV": 300, "area_Å²": {"r²SCAN": 3.56, "LDA": 3.52, "PBE0": 3.56, "ωB97M-V": 3.57, "Hartree–Fock": 3.64, "MP2": 3.6, "CCSD(T)": 3.61, "ZBL": 3.31, "Kr–C": 3.06, "Molière": 3.49}, "formulas'_errors_in_%_of_r²SCAN's_area": {"ZBL": -7.1, "Kr–C": -13.9, "Molière": -2.0}, "nuclear_stopping": {"Kr on Ba": {"energy_in_the_laboratory_eV": 483, "eV_Å²": {"r²SCAN": 809.0, "ZBL": 752.0}}, "Ba on Kr": {"energy_in_the_laboratory_eV": 792, "eV_Å²": {"r²SCAN": 1330.0, "ZBL": 1230.0}}}}, {"energy_eV": 1000, "area_Å²": {"r²SCAN": 1.87, "LDA": 1.86, "PBE0": 1.87, "ωB97M-V": 1.87, "Hartree–Fock": 1.89, "MP2": 1.88, "CCSD(T)": 1.88, "ZBL": 1.82, "Kr–C": 1.71, "Molière": 2.02}, "formulas'_errors_in_%_of_r²SCAN's_area": {"ZBL": -2.4, "Kr–C": -8.3, "Molière": 8.0}, "nuclear_stopping": {"Kr on Ba": {"energy_in_the_laboratory_eV": 1610, "eV_Å²": {"r²SCAN": 1420.0, "ZBL": 1380.0}}, "Ba on Kr": {"energy_in_the_laboratory_eV": 2639, "eV_Å²": {"r²SCAN": 2320.0, "ZBL": 2270.0}}}}, {"energy_eV": 3000, "area_Å²": {"r²SCAN": 0.981, "LDA": 0.978, "PBE0": 0.981, "ωB97M-V": 0.982, "Hartree–Fock": 0.987, "MP2": 0.985, "CCSD(T)": 0.985, "ZBL": 0.975, "Kr–C": 0.922, "Molière": 1.09}, "formulas'_errors_in_%_of_r²SCAN's_area": {"ZBL": -0.7, "Kr–C": -6.0, "Molière": 11.1}, "nuclear_stopping": {"Kr on Ba": {"energy_in_the_laboratory_eV": 4831, "eV_Å²": {"r²SCAN": 2230.0, "ZBL": 2220.0}}, "Ba on Kr": {"energy_in_the_laboratory_eV": 7916, "eV_Å²": {"r²SCAN": 3660.0, "ZBL": 3630.0}}}}]}, "electronic_states": {"about": "In r²SCAN. The screening is the energy as a share of the bare nuclei's repulsion. The spin is the excess of electrons with one spin over those with the other, or 2S. Where S² is well over S(S + 1), the determinant mixes several spin states, and its spin needn't be the true ground state's. Other methods' spins are given where their lowest configuration's differs. A dipole is positive if the second atom's end is. The next configuration's energy is over the lowest's, and is given only where one that was run lies within 1 eV. It has to differ in its numbers of σ, π, δ or φ electrons, or of doubly filled orbitals.", "values": [{"distance_Å": 0.35, "screening": 0.0949, "electrons": "33 σ, 39 π, 16 δ, 4 φ", "spin": 2, "S²": 2.0, "highest_filled_level_eV": -3.39, "dipole_D": -1.99, "next_configuration_eV": 0.89, "starts_tried": 18}, {"distance_Å": 0.4, "screening": 0.0744, "electrons": "34 σ, 38 π, 16 δ, 4 φ", "spin": 2, "S²": 2.01, "highest_filled_level_eV": -3.11, "dipole_D": -3.2, "next_configuration_eV": 0.4, "starts_tried": 17}, {"distance_Å": 0.45, "screening": 0.0595, "electrons": "36 σ, 36 π, 16 δ, 4 φ", "spin": 0, "S²": 0.0, "highest_filled_level_eV": -3.86, "dipole_D": 1.09, "next_configuration_eV": 0.65, "starts_tried": 19}, {"distance_Å": 0.5, "screening": 0.0488, "electrons": "36 σ, 37 π, 16 δ, 3 φ", "spin": 2, "S²": 2.0, "highest_filled_level_eV": -3.85, "dipole_D": -0.53, "next_configuration_eV": 0.51, "starts_tried": 33}, {"distance_Å": 0.6, "screening": 0.0341, "electrons": "36 σ, 39 π, 16 δ, 1 φ", "spin": 6, "S²": 12.02, "highest_filled_level_eV": -3.32, "dipole_D": -0.73, "next_configuration_eV": 0.85, "starts_tried": 31}, {"distance_Å": 0.7, "screening": 0.0237, "electrons": "36 σ, 40 π, 16 δ", "spin": 0, "S²": 0.0, "highest_filled_level_eV": -3.02, "dipole_D": -0.29, "starts_tried": 18}, {"distance_Å": 0.8, "screening": 0.0165, "electrons": "36 σ, 40 π, 16 δ", "spin": 0, "S²": 0.0, "highest_filled_level_eV": -2.75, "dipole_D": 0.48, "starts_tried": 17}, {"distance_Å": 0.9, "screening": 0.012, "electrons": "36 σ, 40 π, 16 δ", "spin": 0, "S²": 0.0, "highest_filled_level_eV": -2.4, "dipole_D": 1.01, "starts_tried": 13}, {"distance_Å": 1.0, "screening": 0.00899, "electrons": "36 σ, 40 π, 16 δ", "spin": 0, "S²": 0.0, "highest_filled_level_eV": -2.0, "dipole_D": 1.09, "next_configuration_eV": 0.69, "starts_tried": 14}, {"distance_Å": 1.1, "screening": 0.0069, "electrons": "36 σ, 40 π, 16 δ", "spin": 0, "S²": 0.0, "highest_filled_level_eV": -1.68, "dipole_D": 0.99, "spin_in_other_methods": {"Hartree–Fock": 2}, "next_configuration_eV": 0.14, "starts_tried": 17}, {"distance_Å": 1.2, "screening": 0.00533, "electrons": "37 σ, 40 π, 15 δ", "spin": 2, "S²": 2.01, "highest_filled_level_eV": -2.5, "dipole_D": 1.15, "spin_in_other_methods": {"Hartree–Fock": 4}, "next_configuration_eV": 0.44, "starts_tried": 21}, {"distance_Å": 1.3, "screening": 0.00413, "electrons": "38 σ, 40 π, 14 δ", "spin": 0, "S²": 1.0, "highest_filled_level_eV": -2.92, "dipole_D": 1.28, "spin_in_other_methods": {"LDA": 2, "PBE0": 2, "ωB97M-V": 2, "Hartree–Fock": 4, "MP2": 2, "CCSD(T)": 2}, "next_configuration_eV": 0.29, "starts_tried": 22}, {"distance_Å": 1.4, "screening": 0.0032, "electrons": "38 σ, 40 π, 14 δ", "spin": 2, "S²": 2.39, "highest_filled_level_eV": -2.61, "dipole_D": -0.47, "next_configuration_eV": 0.31, "starts_tried": 20}, {"distance_Å": 1.5, "screening": 0.00249, "electrons": "39 σ, 40 π, 13 δ", "spin": 2, "S²": 2.0, "highest_filled_level_eV": -2.76, "dipole_D": -1.33, "spin_in_other_methods": {"MP2": 0, "CCSD(T)": 0}, "next_configuration_eV": 0.51, "starts_tried": 19}, {"distance_Å": 1.6, "screening": 0.00193, "electrons": "39 σ, 40 π, 13 δ", "spin": 2, "S²": 2.0, "highest_filled_level_eV": -2.33, "dipole_D": -0.83, "spin_in_other_methods": {"LDA": 0, "PBE0": 0, "ωB97M-V": 0, "Hartree–Fock": 0, "MP2": 0, "CCSD(T)": 0}, "next_configuration_eV": 0.02, "starts_tried": 16}, {"distance_Å": 1.8, "screening": 0.00114, "electrons": "40 σ, 40 π, 12 δ", "spin": 0, "S²": 0.0, "highest_filled_level_eV": -2.9, "dipole_D": -0.12, "next_configuration_eV": 0.47, "starts_tried": 12}, {"distance_Å": 2.0, "screening": 0.000662, "electrons": "40 σ, 40 π, 12 δ", "spin": 0, "S²": 0.0, "highest_filled_level_eV": -2.84, "dipole_D": -0.02, "next_configuration_eV": 0.58, "starts_tried": 12}, {"distance_Å": 2.2, "screening": 0.000379, "electrons": "40 σ, 40 π, 12 δ", "spin": 0, "S²": 0.0, "highest_filled_level_eV": -2.83, "dipole_D": -0.46, "next_configuration_eV": 0.57, "starts_tried": 12}, {"distance_Å": 2.4, "screening": 0.000211, "electrons": "40 σ, 40 π, 12 δ", "spin": 0, "S²": 0.0, "highest_filled_level_eV": -2.83, "dipole_D": -1.08, "next_configuration_eV": 0.53, "starts_tried": 12}, {"distance_Å": 2.6, "screening": 0.000117, "electrons": "40 σ, 40 π, 12 δ", "spin": 0, "S²": 0.0, "highest_filled_level_eV": -2.85, "dipole_D": -1.65, "next_configuration_eV": 0.48, "starts_tried": 12}, {"distance_Å": 2.8, "screening": 6.54e-05, "electrons": "40 σ, 40 π, 12 δ", "spin": 0, "S²": 0.0, "highest_filled_level_eV": -2.87, "dipole_D": -2.08, "next_configuration_eV": 0.45, "starts_tried": 12}, {"distance_Å": 3.0, "screening": 3.88e-05, "electrons": "40 σ, 40 π, 12 δ", "spin": 0, "S²": 0.0, "highest_filled_level_eV": -2.91, "dipole_D": -2.33, "next_configuration_eV": 0.43, "starts_tried": 12}, {"distance_Å": 3.25, "screening": 2.34e-05, "electrons": "40 σ, 40 π, 12 δ", "spin": 0, "S²": 0.0, "highest_filled_level_eV": -2.96, "dipole_D": -2.39, "next_configuration_eV": 0.43, "starts_tried": 12}, {"distance_Å": 3.5, "screening": 1.67e-05, "electrons": "40 σ, 40 π, 12 δ", "spin": 0, "S²": 0.0, "highest_filled_level_eV": -3.02, "dipole_D": -2.21, "next_configuration_eV": 0.44, "starts_tried": 12}, {"distance_Å": 3.75, "screening": 1.31e-05, "electrons": "40 σ, 40 π, 12 δ", "spin": 0, "S²": 0.0, "highest_filled_level_eV": -3.07, "dipole_D": -1.88, "next_configuration_eV": 0.44, "starts_tried": 12}, {"distance_Å": 4.0, "screening": 1.04e-05, "electrons": "40 σ, 40 π, 12 δ", "spin": 0, "S²": 0.03, "highest_filled_level_eV": -3.12, "dipole_D": -1.53, "next_configuration_eV": 0.45, "starts_tried": 12}]}, "convergence_with_the_basis": [{"distance_Å": 0.5, "r²SCAN_eV": {"double_zeta": 2869.2, "triple_zeta": 2831.5, "quadruple_zeta": 2819.3}, "triple_over_quadruple_in_%": 0.4}, {"distance_Å": 1.0, "r²SCAN_eV": {"double_zeta": 264.7, "triple_zeta": 260.9, "quadruple_zeta": 259.6}, "triple_over_quadruple_in_%": 0.5}, {"distance_Å": 1.6, "r²SCAN_eV": {"double_zeta": 35.24, "triple_zeta": 35.0, "quadruple_zeta": 34.76}, "triple_over_quadruple_in_%": 0.7}, {"distance_Å": 2.4, "r²SCAN_eV": {"double_zeta": 2.625, "triple_zeta": 2.558, "quadruple_zeta": 2.543}, "triple_over_quadruple_in_%": 0.6}], "against_VASP": {"about": "How close VASP's PAW files can come. These are other runs than those above: r²SCAN without spin and with Fermi smearing of 0.3 eV, for the pair and its atoms, so that both codes treat spin and occupations alike. The values are free energies. VASP had its PBE-made files, a cubic box of 11 Å and the stated cutoff. Its error is against PySCF with all electrons, and includes those of its frozen cores, its overlapping spheres, its cutoff and its box, and that of PySCF's basis. The box's reached 3.5% in tests with Cs, at 3 eV. VASP's error is given as a percentage only where the all-electron repulsion is over 3 eV. A null is a run that didn't converge or finish, as VASP's may not where its spheres overlap far.", "values": [{"distance_Å": 1.0, "all_electrons_eV": 260.9, "VASP_eV": {"Kr and Ba_sv at 400 eV": 252.7, "Kr_GW and Ba_sv_GW at 900 eV": 256.8}, "error_in_%": {"Kr and Ba_sv at 400 eV": -3.2, "Kr_GW and Ba_sv_GW at 900 eV": -1.6}}, {"distance_Å": 1.1, "all_electrons_eV": 181.9, "VASP_eV": {"Kr and Ba_sv at 400 eV": 184.6, "Kr_GW and Ba_sv_GW at 900 eV": 186.5}, "error_in_%": {"Kr and Ba_sv at 400 eV": 1.5, "Kr_GW and Ba_sv_GW at 900 eV": 2.5}}, {"distance_Å": 1.2, "all_electrons_eV": 129.1, "VASP_eV": {"Kr and Ba_sv at 400 eV": 134.9, "Kr_GW and Ba_sv_GW at 900 eV": 133.6}, "error_in_%": {"Kr and Ba_sv at 400 eV": 4.5, "Kr_GW and Ba_sv_GW at 900 eV": 3.5}}, {"distance_Å": 1.3, "all_electrons_eV": 92.28, "VASP_eV": {"Kr and Ba_sv at 400 eV": 98.92, "Kr_GW and Ba_sv_GW at 900 eV": 95.09}, "error_in_%": {"Kr and Ba_sv at 400 eV": 7.2, "Kr_GW and Ba_sv_GW at 900 eV": 3.0}}, {"distance_Å": 1.4, "all_electrons_eV": 66.4, "VASP_eV": {"Kr and Ba_sv at 400 eV": 72.85, "Kr_GW and Ba_sv_GW at 900 eV": 67.88}, "error_in_%": {"Kr and Ba_sv at 400 eV": 9.7, "Kr_GW and Ba_sv_GW at 900 eV": 2.2}}, {"distance_Å": 1.5, "all_electrons_eV": 48.12, "VASP_eV": {"Kr and Ba_sv at 400 eV": 53.53, "Kr_GW and Ba_sv_GW at 900 eV": 48.8}, "error_in_%": {"Kr and Ba_sv at 400 eV": 11.2, "Kr_GW and Ba_sv_GW at 900 eV": 1.4}}, {"distance_Å": 1.6, "all_electrons_eV": 34.85, "VASP_eV": {"Kr and Ba_sv at 400 eV": 39.04, "Kr_GW and Ba_sv_GW at 900 eV": 35.11}, "error_in_%": {"Kr and Ba_sv at 400 eV": 12.0, "Kr_GW and Ba_sv_GW at 900 eV": 0.7}}, {"distance_Å": 1.8, "all_electrons_eV": 18.34, "VASP_eV": {"Kr and Ba_sv at 400 eV": 20.51, "Kr_GW and Ba_sv_GW at 900 eV": 18.37}, "error_in_%": {"Kr and Ba_sv at 400 eV": 11.9, "Kr_GW and Ba_sv_GW at 900 eV": 0.2}}, {"distance_Å": 2.0, "all_electrons_eV": 9.651, "VASP_eV": {"Kr and Ba_sv at 400 eV": 10.64, "Kr_GW and Ba_sv_GW at 900 eV": 9.647}, "error_in_%": {"Kr and Ba_sv at 400 eV": 10.3, "Kr_GW and Ba_sv_GW at 900 eV": 0.0}}, {"distance_Å": 2.2, "all_electrons_eV": 5.016, "VASP_eV": {"Kr and Ba_sv at 400 eV": 5.446, "Kr_GW and Ba_sv_GW at 900 eV": 4.997}, "error_in_%": {"Kr and Ba_sv at 400 eV": 8.6, "Kr_GW and Ba_sv_GW at 900 eV": -0.4}}, {"distance_Å": 2.4, "all_electrons_eV": 2.556, "VASP_eV": {"Kr and Ba_sv at 400 eV": 2.736, "Kr_GW and Ba_sv_GW at 900 eV": 2.532}}]}, "run_times": ["a free atom's levels in PySCF, in r²SCAN and then Hartree–Fock, to choose its frozen core, 2 runs (1 atoms): 3 to 6 s each on 16 vCPUs (AMD EPYC, Intel Xeon).", "all-electron runs of a free atom in PySCF: a search of its configurations in r²SCAN, and then LDA, PBE0, ωB97M-V, Hartree–Fock, MP2 and CCSD(T), 2 runs (1 atoms): 44 to 113 s each on 16 vCPUs (AMD EPYC, Intel Xeon).", "all-electron runs of the pair at each distance in PySCF: a search of its configurations in r²SCAN, and then LDA, PBE0, ωB97M-V, Hartree–Fock, MP2 and CCSD(T) (2 atoms): 6,928 s on 32 vCPUs (Intel Xeon).", "a search of the pair's configurations, in all-electron Hartree–Fock in PySCF (2 atoms): 2,221 s on 16 vCPUs (AMD EPYC).", "all-electron r²SCAN single points without spin in PySCF, of the pair and its atoms (2 atoms): 142 s on 16 vCPUs (AMD EPYC)."]}